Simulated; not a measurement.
{"formula": "ZrO2", "space_group": "P4_2/nmc", "property": "a dopant's or impurity's charge states, levels and formation energy", "of": {"defect": "V on Zr's site"}, "series": ["Guests on Zr's site in ZrO2 (P4_2/nmc)", "V on Zr's site in different crystals"], "results": {"r²SCAN": {"method": {"name": "r²SCAN supercell at one k-point, searched from several starting structures in PBEsol, corrected for its size, and set against HSE06's band edges, with the energies of the states that are stable or nearly so from a larger supercell of 144 atoms", "program": "VASP 6.6.1 for the supercells and the alignment of the band edges, and our DFT code for the host's permittivities, gap in HSE06 and competing phases, with our own scripts for the search, the relaxations and the size correction", "known_error": "As it's run here, against 45 measured levels of 3d metals on a site (19 in Si or Ge), this method was 0.21 eV off on average, or 17% of the gap (101% at worst), and mostly too high, where guessing mid-gap is 24% off. Any that it didn't find in the gap (8) count as at its edge. That missed our pass mark, since it often mistook the change from one guest to another. As it's run here, 30 levels of 3d metals were 0.19 eV from measured ones on average, or 22% of their mean depth, and mostly too high. Any that it didn't find in the gap (1) count as at its edge. The tests of the method as it's run here weren't blind: the calculation, and our rules for which values count, were refined after results on those cases had been seen, though nothing was fitted to them. With earlier builds and no larger supercell, a blind test passed our mark on 28 levels of Ti to Cu, nearly all in tetrahedral semiconductors, whose depths were 0.18 eV from measured ones on average (21% of the mean depth), though both in gaps of over 3.5 eV were 0.8 eV too high. Formation energies were checked only for 8 interstitial 3d metals in Si, and were 0.43 eV (16%) from measured ones on average, and mostly too low.", "formation_energies": "They are VASP's, all lowered by 0.26 eV, which is our DFT code's difference from it on single points at a charge of +1, each with its own elements. That is because VASP's PAW files here are lighter. At a charge of −2 the shifted energy still lies about 0.15 eV below our DFT code's."}, "values": {"host_band_gap_in_HSE06_eV": 5.71, "stable_charges": [1, 0, -1, -2], "further_charges_may_be_stable": true, "transition_levels": [{"charges": "+1/0", "above_valence_band_eV": 2.85, "below_conduction_band_eV": 2.85}, {"charges": "0/-1", "above_valence_band_eV": 3.08, "below_conduction_band_eV": 2.63}, {"charges": "-1/-2", "above_valence_band_eV": 5.01, "below_conduction_band_eV": 0.7}], "formation_energy_with_fermi_level_at_valence_band_top_eV": {"+1": -2.1, "0": 0.76, "-1": 3.83, "-2": 8.84}, "formation_energy_with_fermi_level_in_mid_gap_eV": 0.75, "growth_for_these_energies": {"favours_the_defect": "most", "chemical_potentials_from_elements_at_0_K_eV": {"V": -3.68, "Zr": -6.91}, "in_equilibrium_with": ["solid ZrVO₄ from Alexandria"]}, "unpaired_electrons": {"+1": 0, "0": 1, "-1": 2, "-2": 3}, "capture_of_a_carrier": {"charge_before": 0, "captures": "hole", "zero_phonon_line_eV": 2.85, "relaxation_energy_eV": 1.08, "mean_phonon_energy_meV": 68, "huang_rhys_factor": 15.9, "classical_barrier_to_nonradiative_capture_eV": 0.73, "emission_peak_if_radiative_eV": 1.78, "emission_width_at_300_K_eV": 0.69}}, "bader_charges": {"method": "Bader's partition of r²SCAN's density in our DFT code, on VASP's structures and spins, in units of e. They are usually much smaller than formal charges.", "by_the_cell's_charge": {"+1": {"guest": 2.33, "atom_that_it_replaces": 2.7, "nearest_neighbours": [{"element": "O", "count": 4, "mean_charge": -1.15, "in_the_perfect_crystal": -1.35}]}, "0": {"guest": 2.17, "atom_that_it_replaces": 2.7, "nearest_neighbours": [{"element": "O", "count": 4, "mean_charge": -1.26, "in_the_perfect_crystal": -1.35}]}, "−1": {"guest": 1.94, "atom_that_it_replaces": 2.7, "nearest_neighbours": [{"element": "O", "count": 4, "mean_charge": -1.33, "in_the_perfect_crystal": -1.35}]}, "−2": {"guest": 1.56, "atom_that_it_replaces": 2.7, "nearest_neighbours": [{"element": "O", "count": 6, "mean_charge": -1.36, "in_the_perfect_crystal": -1.35}]}, "−3": {"guest": 1.55, "atom_that_it_replaces": 2.7, "nearest_neighbours": [{"element": "O", "count": 6, "mean_charge": -1.37, "in_the_perfect_crystal": -1.35}]}}}, "second_code": {"method": "Our DFT code repeated the stable states in r²SCAN as single points on VASP's structures and spins, with its own PAW files and its own energies of the elements. It then searched each for a lower electronic state, with the spin free and the atoms held. The structures, the band edges, any change in a larger supercell and any hydrogen-like estimate are taken from the first calculation, so those aren't checked.", "levels_above_valence_band": {"(+1/0)": {"VASP_eV": 2.85, "dft_eV": 2.92, "difference_as_percent_of_the_gap": 1.2}, "(0/−1)": {"VASP_eV": 3.08, "dft_eV": 3.15, "difference_as_percent_of_the_gap": 1.2}, "(−1/−2)": {"VASP_eV": 5.01, "dft_eV": 5.01, "difference_as_percent_of_the_gap": 0.2}}, "formation_energy_from_the_elements_in_mid_gap": {"VASP_eV": 4.24, "dft_eV": 3.99, "difference_as_percent": -6.1}, "search_by_charge": {"+1": "It found no state more than 0.05 eV lower.", "0": "It found no state more than 0.05 eV lower.", "−1": "It found no state more than 0.05 eV lower.", "−2": "It found no state more than 0.05 eV lower.", "−3": "It found no state more than 0.05 eV lower."}}, "g0w0": {"method": "Our DFT code ran G₀W₀ from r²SCAN, without spin–orbit coupling, on the host's own cell, with a k-mesh of 4×4×3, and on the defect's closed shells, with the supercell's 60 sites and one k-point. A closed shell's quasiparticle gives the level with the atoms held, and our own code corrects that for the cell's size, taking its charge as a point. VASP's energy of the relaxation that follows is added where an electron leaves, and subtracted where one arrives. A level that takes several electrons at once is the mean of its steps. These levels weren't converged in the cell's size or checked against measurements, and a d or f level can depend strongly on the functional from which G₀W₀ starts.", "host's_gap_eV": 6.01, "levels": {"(+1/0)": {"r²SCAN's_level_as_percent_of_HSE06's_gap": 50, "G₀W₀'s_level_above_its_valence_band_eV": 2.76, "as_percent_of_its_gap": 46, "steps": [{"from_charge": 1, "to_charge": 0, "G₀W₀'s_level_with_the_atoms_held_eV": 4.0, "r²SCAN's_relaxation_energy_eV": 1.08, "change_in_a_larger_supercell_eV": -0.15}]}}}}, "HSE06": {"method": {"name": "HSE06 supercell at one k-point, with the atoms relaxed from where r²SCAN left them after a search in PBEsol, and corrected for its size, with r²SCAN's changes of energy in a larger supercell of 144 atoms", "program": "Our DFT code, after the semilocal runs in VASP 6.6.1, with our own scripts for the search, the relaxations and the size correction", "known_error": "As it's run here, against 45 measured levels of 3d metals on a site (19 in Si or Ge), this method was 0.18 eV off on average, or 16% of the gap (101% at worst), where guessing mid-gap is 24% off. Any that it didn't find in the gap (7) count as at its edge. That missed our pass mark, since it often mistook the change from one guest to another. As it's run here, 30 levels of 3d metals were 0.18 eV from measured ones on average, or 21% of their mean depth. Any that it didn't find in the gap (5) count as at its edge. The tests of the method as it's run here weren't blind: the calculation, and our rules for which values count, were refined after results on those cases had been seen, though nothing was fitted to them."}, "values": {"host_band_gap_eV": 5.71, "stable_charges": [1, 0, -1, -2, -3], "transition_levels": [{"charges": "+1/0", "above_valence_band_eV": 2.54, "below_conduction_band_eV": 3.17}, {"charges": "0/-1", "above_valence_band_eV": 2.81, "below_conduction_band_eV": 2.9}, {"charges": "-1/-2", "above_valence_band_eV": 4.91, "below_conduction_band_eV": 0.8}, {"charges": "-2/-3", "above_valence_band_eV": 5.53, "below_conduction_band_eV": 0.18}], "capture_of_a_carrier": {"charge_before": 0, "captures": "electron", "zero_phonon_line_eV": 2.9, "relaxation_energy_eV": 1.42, "mean_phonon_energy_meV": 72, "huang_rhys_factor": 19.8, "classical_barrier_to_nonradiative_capture_eV": 0.39, "emission_peak_if_radiative_eV": 1.48, "emission_width_at_300_K_eV": 0.8}}}, "DD-RSH-CAM": {"method": {"name": "DD-RSH-CAM supercell at one k-point, with the atoms relaxed from where r²SCAN left them after a search in PBEsol, and corrected for its size, with r²SCAN's changes of energy in a larger supercell of 144 atoms", "program": "Our DFT code, after the semilocal runs in VASP 6.6.1, with our own scripts for the search, the relaxations and the size correction", "known_error": "As it's run here, against 42 measured levels of 3d metals on a site (19 in Si or Ge), this method was 0.23 eV off on average, or 19% of the gap (89% at worst), where guessing mid-gap is 24% off. Any that it didn't find in the gap (7) count as at its edge. That missed our pass mark, since it often mistook the change from one guest to another. It gave no value for 3 more. As it's run here, 27 levels of 3d metals were 0.44 eV from measured ones on average, or 51% of their mean depth. We count that as a miss. Any that it didn't find in the gap (7) count as at its edge. It gave no value for 3 more, which may be the harder ones. The tests of the method as it's run here weren't blind: the calculation, and our rules for which values count, were refined after results on those cases had been seen, though nothing was fitted to them."}, "values": {"host_band_gap_eV": 6.64, "stable_charges": [1, 0, -1, -2, -3], "transition_levels": [{"charges": "+1/0", "above_valence_band_eV": 2.63, "below_conduction_band_eV": 4.01}, {"charges": "0/-1", "above_valence_band_eV": 2.92, "below_conduction_band_eV": 3.72}, {"charges": "-1/-2", "above_valence_band_eV": 5.37, "below_conduction_band_eV": 1.27}, {"charges": "-2/-3", "above_valence_band_eV": 6.17, "below_conduction_band_eV": 0.47}], "capture_of_a_carrier": {"charge_before": 0, "captures": "electron", "zero_phonon_line_eV": 3.72, "relaxation_energy_eV": 1.64, "mean_phonon_energy_meV": 76, "huang_rhys_factor": 21.6, "classical_barrier_to_nonradiative_capture_eV": 0.66, "emission_peak_if_radiative_eV": 2.08, "emission_width_at_300_K_eV": 0.88}}}}, "agreement": "The functionals r²SCAN, HSE06 and DD-RSH-CAM agree that this defect can turn positive (a donor level) or negative (an acceptor level), but not on its charges: in r²SCAN it is stable at a charge of +1, 0, −1 and −2; in HSE06 and DD-RSH-CAM at +1, 0, −1, −2 and −3. A level counts here however deep it is, and needn't dope the crystal. In r²SCAN a state at a disputed charge isn't counted, so that difference may not be real. Further charges may be stable in r²SCAN. Of the levels that can be compared, (+1/0) differs most: r²SCAN, HSE06 and DD-RSH-CAM put it 50%, 44% and 40% of the way up their gaps, and differ by 10% of the gap. These results aren't independent: the hybrids start from r²SCAN's structures and spins, or from each other's, and try no other charge, and r²SCAN takes HSE06's band edges.", "formation_energy_from_the_elements_in_mid_gap": {"about": "The guest comes from its element at 0 K, and any atom that it replaces returns to its own, so no compound limits their chemical potentials. The Fermi level is in the middle of HSE06's gap, and each method has its own lowest charge there. The elements have r²SCAN's structures and magnetic orders in each method, but for weak moments and moves worth under 0.05 eV, and any change that r²SCAN found in a larger supercell is added in each. Unless it's noted otherwise, the r²SCAN and rev-vdW-DF2 values are VASP's, shifted by our DFT code's difference from it on single points in r²SCAN. The HSE06 value comes from the same code and supercells as its levels, with no dispersion forces. The rev-vdW-DF2 value comes from single points in VASP on r²SCAN's structures and spins, at each charge within 0.5 eV of the lowest in r²SCAN. HSE06's and rev-vdW-DF2's formation energies haven't been checked against measurements. The charge in mid-gap is +1 in r²SCAN, −1 in HSE06, +1 in rev-vdW-DF2. HSE06's value rests on elemental V and Zr, and a hybrid is poorly suited to a metal with partly filled d bands. The shift of VASP's values is 0.26 eV downwards.", "r²SCAN": {"program": "VASP, shifted towards our DFT code", "charge": 1, "energy_eV": 3.99}, "HSE06": {"program": "our DFT code", "charge": -1, "energy_eV": 3.63, "by_charge_with_fermi_level_at_valence_band_top_eV": {"+1": 1.14, "0": 3.67, "−1": 6.49, "−2": 11.39, "−3": 16.92}}, "rev-vdW-DF2": {"program": "VASP, shifted towards our DFT code", "charge": 1, "energy_eV": 3.89}, "agreement": {"on_the_sign": "they agree", "spread_eV": 0.36, "spread_as_percent_of_the_mean_size": 9}}, "explaining_quantities": {"about": "These are for the first supercell, and the charges that came out stable, except those whose energy is only an estimate. Each functional relaxes from the last one's structure, and stops once it's predicted to gain under 8 meV more (16 in r²SCAN, after its first step), so distances may be a few hundredths of an Å off its own minimum, or still the last one's. One k-point can split bonds that should be equal, by as much as 6% for a soft centre in a narrow gap, and so a splitting of that size doesn't show a real distortion. A guest's move off its site may be false too. Orbitals are Kohn–Sham ones at the supercell's one k-point, which misses the band edges, and count from that functional's own valence-band top with no correction for the cell's charge, so they aren't transition levels. The nearest atoms needn't all be bonded.", "host_band_edges_on_r²SCAN's_structure_with_the_mean_potentials_aligned": {"r²SCAN": {"valence_band_top_eV": 0.0, "conduction_band_bottom_eV": 4.59}, "HSE06": {"valence_band_top_eV": -0.72, "conduction_band_bottom_eV": 4.99}}, "host_static_permittivity_in_r²SCAN_principal_values": [18.0, 76.2, 76.2], "r²SCAN": {"moments_and_shares": "within VASP's atomic spheres", "nearest_atoms_of_the_replaced_atom_Å": {"O": [2.08, 2.08, 2.08, 2.08, 2.39, 2.39, 2.39, 2.39]}, "by_charge": {"+1": {"no_atom_moved_in_this_functional": true, "nearest_atoms_Å": {"O": [1.76, 1.76, 1.76, 1.76, 2.68, 2.69, 2.69, 2.69]}, "guest_off_its_site_Å": 0.0, "largest_move_of_a_host_atom_Å": 0.32, "the_cell's_moment_μB": 0, "highest_filled_orbital": {"eV": -0.07, "percent_on_the_guest": 0}, "lowest_empty_orbital": {"eV": 2.73, "percent_on_the_guest": 79}}, "0": {"no_atom_moved_in_this_functional": true, "nearest_atoms_Å": {"O": [1.84, 1.85, 1.86, 1.86, 2.59, 2.59, 2.67, 2.67]}, "guest_off_its_site_Å": 0.03, "largest_move_of_a_host_atom_Å": 0.27, "the_cell's_moment_μB": 1, "moment_on_the_guest_μB": 0.96, "highest_filled_orbital": {"eV": 1.98, "percent_on_the_guest": 78}, "lowest_empty_orbital": {"eV": 2.76, "percent_on_the_guest": 80}}, "-1": {"no_atom_moved_in_this_functional": true, "nearest_atoms_Å": {"O": [1.98, 1.98, 1.98, 1.98, 2.5, 2.51, 2.55, 2.55]}, "guest_off_its_site_Å": 0.02, "largest_move_of_a_host_atom_Å": 0.17, "the_cell's_moment_μB": 2, "moment_on_the_guest_μB": 1.84, "highest_filled_orbital": {"eV": 2.27, "percent_on_the_guest": 85}, "lowest_empty_orbital": {"eV": 4.52, "percent_on_the_guest": 72}}, "-2": {"nearest_atoms_Å": {"O": [2.08, 2.08, 2.18, 2.19, 2.21, 2.21, 2.85, 2.85]}, "guest_off_its_site_Å": 0.3, "largest_move_of_a_host_atom_Å": 0.28, "the_cell's_moment_μB": 3, "moment_on_the_guest_μB": 2.58, "highest_filled_orbital": {"eV": 4.17, "percent_on_the_guest": 86}, "lowest_empty_orbital": {"eV": 4.73, "percent_on_the_guest": 0}}, "-3": {"is_settled": false, "nearest_atoms_Å": {"O": [2.0, 2.17, 2.2, 2.2, 2.21, 2.22, 2.69, 3.12]}, "guest_off_its_site_Å": 0.29, "largest_move_of_a_host_atom_Å": 0.5, "the_cell's_moment_μB": 4, "moment_on_the_guest_μB": 2.58, "highest_filled_orbital": {"eV": 4.01, "percent_on_the_guest": 23}, "lowest_empty_orbital": {"eV": 4.36, "percent_on_the_guest": 1}}}}, "HSE06": {"moments_and_shares": "Hirshfeld's and Voronoi's, in our DFT code", "nearest_atoms_of_the_replaced_atom_Å": {"O": [2.07, 2.07, 2.07, 2.07, 2.4, 2.4, 2.4, 2.4]}, "by_charge": {"+1": {"nearest_atoms_Å": {"O": [1.73, 1.73, 1.73, 1.73, 2.71, 2.71, 2.71, 2.71]}, "guest_off_its_site_Å": 0.0, "largest_move_of_a_host_atom_Å": 0.35, "the_cell's_moment_μB": 0, "highest_filled_orbital": {"eV": -0.07, "percent_on_the_guest": 0}, "lowest_empty_orbital": {"eV": 4.29, "percent_on_the_guest": 68}}, "0": {"nearest_atoms_Å": {"O": [1.83, 1.83, 1.84, 1.84, 2.6, 2.6, 2.68, 2.68]}, "guest_off_its_site_Å": 0.03, "largest_move_of_a_host_atom_Å": 0.28, "the_cell's_moment_μB": 1, "moment_on_the_guest_μB": 0.93, "highest_filled_orbital": {"eV": 1.23, "percent_on_the_guest": 61}, "lowest_empty_orbital": {"eV": 4.31, "percent_on_the_guest": 70}}, "-1": {"nearest_atoms_Å": {"O": [1.98, 1.98, 1.98, 1.99, 2.51, 2.52, 2.56, 2.56]}, "guest_off_its_site_Å": 0.01, "largest_move_of_a_host_atom_Å": 0.17, "the_cell's_moment_μB": 2, "moment_on_the_guest_μB": 1.82, "highest_filled_orbital": {"eV": 1.45, "percent_on_the_guest": 70}, "lowest_empty_orbital": {"eV": 5.83, "percent_on_the_guest": 2}}, "-2": {"nearest_atoms_Å": {"O": [2.1, 2.1, 2.21, 2.21, 2.23, 2.23, 2.85, 2.85]}, "guest_off_its_site_Å": 0.3, "largest_move_of_a_host_atom_Å": 0.27, "the_cell's_moment_μB": 3, "moment_on_the_guest_μB": 2.65, "highest_filled_orbital": {"eV": 3.78, "percent_on_the_guest": 81}, "lowest_empty_orbital": {"eV": 5.87, "percent_on_the_guest": 0}}, "-3": {"nearest_atoms_Å": {"O": [2.03, 2.2, 2.22, 2.23, 2.23, 2.24, 2.73, 3.08]}, "guest_off_its_site_Å": 0.29, "largest_move_of_a_host_atom_Å": 0.48, "the_cell's_moment_μB": 4, "moment_on_the_guest_μB": 2.66, "highest_filled_orbital": {"eV": 4.48, "percent_on_the_guest": 2}, "lowest_empty_orbital": {"eV": 5.45, "percent_on_the_guest": 0}}}}, "DD-RSH-CAM": {"moments_and_shares": "Hirshfeld's and Voronoi's, in our DFT code", "nearest_atoms_of_the_replaced_atom_Å": {"O": [2.06, 2.06, 2.06, 2.06, 2.41, 2.41, 2.41, 2.41]}, "by_charge": {"+1": {"nearest_atoms_Å": {"O": [1.72, 1.72, 1.72, 1.72, 2.74, 2.74, 2.74, 2.74]}, "guest_off_its_site_Å": 0.0, "largest_move_of_a_host_atom_Å": 0.35, "the_cell's_moment_μB": 0, "highest_filled_orbital": {"eV": -0.09, "percent_on_the_guest": 0}, "lowest_empty_orbital": {"eV": 5.42, "percent_on_the_guest": 68}}, "0": {"nearest_atoms_Å": {"O": [1.81, 1.82, 1.83, 1.83, 2.62, 2.62, 2.7, 2.7]}, "guest_off_its_site_Å": 0.03, "largest_move_of_a_host_atom_Å": 0.29, "the_cell's_moment_μB": 1, "moment_on_the_guest_μB": 0.95, "highest_filled_orbital": {"eV": 0.52, "percent_on_the_guest": 45}, "lowest_empty_orbital": {"eV": 5.54, "percent_on_the_guest": 68}}, "-1": {"nearest_atoms_Å": {"O": [1.98, 1.98, 1.99, 1.99, 2.52, 2.53, 2.57, 2.57]}, "guest_off_its_site_Å": 0.02, "largest_move_of_a_host_atom_Å": 0.17, "the_cell's_moment_μB": 2, "moment_on_the_guest_μB": 1.84, "highest_filled_orbital": {"eV": 0.59, "percent_on_the_guest": 54}, "lowest_empty_orbital": {"eV": 6.79, "percent_on_the_guest": 1}}, "-2": {"nearest_atoms_Å": {"O": [2.11, 2.11, 2.21, 2.22, 2.23, 2.23, 2.83, 2.83]}, "guest_off_its_site_Å": 0.29, "largest_move_of_a_host_atom_Å": 0.26, "the_cell's_moment_μB": 3, "moment_on_the_guest_μB": 2.69, "highest_filled_orbital": {"eV": 3.29, "percent_on_the_guest": 80}, "lowest_empty_orbital": {"eV": 6.82, "percent_on_the_guest": 0}}, "-3": {"nearest_atoms_Å": {"O": [2.04, 2.2, 2.24, 2.24, 2.24, 2.25, 2.73, 3.05]}, "guest_off_its_site_Å": 0.28, "largest_move_of_a_host_atom_Å": 0.46, "the_cell's_moment_μB": 4, "moment_on_the_guest_μB": 2.71, "highest_filled_orbital": {"eV": 4.89, "percent_on_the_guest": 1}, "lowest_empty_orbital": {"eV": 6.39, "percent_on_the_guest": 0}}}}}, "structure": {"host": {"relaxed_in": "r²SCAN", "relaxed_by": "our DFT code", "origin_choice": 2, "cell": {"a": 3.601, "c": 5.227}, "sites": [["Zr", "2a", 0.75, 0.25, 0.75], ["O", "4d", 0.25, 0.25, 0.0532]], "starting_structure": "a calculated one from the Materials Project"}, "defect_in_r²SCAN": {"supercell_vectors_Å": [[3.601, 7.202, -5.227], [3.601, 7.202, 5.227], [7.202, -3.601, -5.227]], "the_16_nearest_atoms_from_the_guest_by_charge_Å": {"+1": [["O", 1.52, -0.01, -0.89], ["O", 0.01, 1.52, 0.9], ["O", -1.51, 0.01, -0.9], ["O", 0.0, -1.52, 0.9], ["O", -2.09, 0.01, 1.68], ["O", -0.01, -2.09, -1.69], ["O", 0.01, 2.09, -1.69], ["O", 2.1, -0.01, 1.69], ["Zr", 3.59, 0.01, 0.07], ["Zr", -0.01, 3.59, -0.07], ["Zr", -3.59, -0.01, 0.07], ["Zr", 0.01, -3.59, -0.07], ["Zr", 1.83, 1.78, 2.64], ["Zr", -1.83, -1.77, 2.64], ["Zr", -1.77, 1.83, -2.65], ["Zr", 1.78, -1.83, -2.65]], "0": [["O", 0.0, 1.62, 0.89], ["O", 0.0, -1.62, 0.89], ["O", -1.6, 0.0, -0.95], ["O", 1.6, 0.0, -0.95], ["O", -2.01, 0.0, 1.63], ["O", 2.02, 0.0, 1.63], ["O", -0.01, -2.05, -1.71], ["O", 0.0, 2.05, -1.71], ["Zr", -3.54, 0.0, 0.0], ["Zr", 3.54, 0.01, 0.0], ["Zr", 0.0, -3.56, -0.07], ["Zr", 0.0, 3.56, -0.07], ["Zr", -1.81, -1.79, 2.6], ["Zr", 1.81, 1.79, 2.6], ["Zr", -1.86, 1.8, 2.6], ["Zr", 1.86, -1.8, 2.6]], "-1": [["O", 0.0, 1.7, 1.0], ["O", 0.01, -1.71, 1.0], ["O", -1.69, -0.01, -1.04], ["O", 1.69, 0.01, -1.03], ["O", -1.94, 0.0, 1.58], ["O", 1.95, 0.0, 1.59], ["O", 0.0, 1.96, -1.63], ["O", 0.0, -1.96, -1.63], ["Zr", -3.52, 0.01, -0.03], ["Zr", 3.53, 0.0, -0.03], ["Zr", 0.01, 3.53, -0.01], ["Zr", 0.0, -3.53, -0.01], ["Zr", -1.81, 1.79, 2.58], ["Zr", 1.81, -1.79, 2.58], ["Zr", -1.79, -1.79, 2.59], ["Zr", 1.79, 1.79, 2.59]], "-2": [["O", 0.01, -1.92, 0.79], ["O", 0.0, 1.92, 0.79], ["O", 1.7, 0.01, -1.37], ["O", -1.7, -0.01, -1.37], ["O", -1.8, 0.0, 1.28], ["O", 1.8, 0.0, 1.28], ["O", 0.01, 2.06, -1.96], ["O", -0.01, -2.07, -1.96], ["Zr", 1.76, 1.82, 2.3], ["Zr", -1.77, -1.83, 2.3], ["Zr", 1.8, -1.81, 2.29], ["Zr", -1.81, 1.81, 2.29], ["Zr", 3.46, -0.01, -0.36], ["Zr", -3.46, 0.01, -0.37], ["Zr", 0.03, 3.58, -0.34], ["Zr", -0.03, -3.58, -0.33]], "-3, not settled": [["O", 0.23, 1.92, 0.51], ["O", 1.66, 0.18, -1.39], ["O", 1.77, -0.03, 1.3], ["O", -1.82, 0.1, 1.23], ["O", -1.67, 0.18, -1.42], ["O", 0.02, -2.0, 0.96], ["O", -0.11, -1.98, -1.82], ["O", -0.05, 2.27, -2.15], ["Zr", 1.64, 1.88, 2.21], ["Zr", -1.85, -1.72, 2.28], ["Zr", 3.42, 0.06, -0.24], ["Zr", -3.42, 0.14, -0.37], ["O", -0.17, 1.54, 3.08], ["Zr", 1.69, -1.77, 2.46], ["Zr", -0.35, -3.53, -0.34], ["Zr", -0.03, 3.64, -0.39]]}}}, "notes": {"on all the methods": ["Charges from +1 to −3 were calculated, in a supercell of 60 atoms whose images lie 9.6 Å apart. There, at one mean-value k-point, away from Γ, VASP relaxed 64 defect structures with PBEsol, and then, with r²SCAN, the best at each charge that the defect held. A relaxation stops, often at its first step in the second functional, once it is predicted to gain under 4 meV more in the first or 8 meV in the second (16 after its first step), and that gain is counted. One that runs out of steps may have up to 50 meV left. The size correction (after Kumagai and Oba) uses a static permittivity of 18 to 76 by axis. Of the structures in PBEsol, 28 began from random distortions, at charges of +1, 0, −1, −2 and −3, and five of these came to no usable end. Where PBEsol left other forms near the best there, the lowest few were relaxed in r²SCAN too. Last, five in PBEsol began from the best structure of a nearby charge. That stage, with its finds carried to nearby charges, lowered the first supercell's own state by 0.55 eV at −3. Since the first supercell's size can decide between close structures, two more of them, at charges of 0 and −1, were relaxed in r²SCAN in a larger one too. No clearly lower state came of that.", "Only the nearest neighbours are listed, so longer bonds may be left out.", "Every value leaves out spin–orbit coupling, which in r²SCAN hardly changes the host's gap.", "The host was relaxed with its symmetry kept. On a coarser k-mesh that both codes took, VASP's gap with the supercell's PAW files differs from our DFT code's in HSE06 by +0.002 eV (+0.0%), and in DD-RSH-CAM by +0.007 eV (+0.1%).", "DD-RSH-CAM's share of exact exchange comes from the electronic permittivity in r²SCAN, and wasn't made self-consistent. Fitted to the screening in the random-phase approximation on r²SCAN's bands, its inverse range is 1.49 Å⁻¹.", "The search can still miss a lower structure. In 91 settled defects of a random sample, twelve further random starting structures at each charge that they held lowered the least energy at some Fermi level by over 0.1 eV in 11, in r²SCAN's first supercell. The median of those falls was 0.4 eV (17% of the gap), and the largest 1.9 eV. Counting unstable charges too, 27 of 424 states fell by over 0.1 eV. This record's values include no such further random structures.", "To scale any error here, 0.1 eV is 1.8% of this crystal's gap in HSE06. The tests and other runs of ours that the methods' notes cite mostly used earlier builds of the programs."], "on r²SCAN": ["Aligned by the mean electrostatic potential, HSE06's valence-band top lies 0.72 eV below r²SCAN's, and its conduction-band bottom 0.40 eV above r²SCAN's, whose gap is 4.59 eV with the supercell's settings. Unless it is said below, a deep level stays put while those edges move, so its depth changes by that edge's shift.", "With r²SCAN, VASP also relaxed the states that are stable or nearly so in a larger supercell, of 144 atoms whose images lie 12.7 Å apart, and corrected them likewise. That changed their energies by +0.23 eV at +1, +0.08 eV at 0, +0.03 eV at −1 and +0.13 eV at −2. One more state was run in that cell, but at a charge of −3, a carrier that was held in the first cell didn't stay localised there by our test, which can be too strict, so its energy is less sure. The results include those changes, while the structures and the relaxation that follows a capture are the first cell's. Any other charge takes the change of the nearest one that was repeated. Counting from the valence-band top, the first cell alone gave (+1/0) at 3.00 eV; (0/−1) at 3.13 eV; (−1/−2) at 4.90 eV; (−2/−3) at 5.54 eV. Not all of that is settled. A still larger cell might move (+1/0), (−1/−2) and the formation energy by up to as much again, either way.", "It isn't clear whether one of its orbitals shifts with a band edge from r²SCAN to HSE06, which leaves its level (−2/−3) unsettled.", "At a charge of +1, it has 4 O at 1.76 Å, where Zr had 8 O at 2.07 to 2.40 Å (of which 4 O are now 2.69 Å away). At a charge of 0, with one unpaired electron and 92% of the atoms' spin on one V, it has 6 O at 1.84 to 2.59 Å, where Zr had 8 O at 2.07 to 2.40 Å (of which 2 O are now 2.67 Å away). At a charge of −1, with two unpaired electrons and 96% of the atoms' spin on one V, it has 8 O at 1.98 to 2.55 Å, where Zr had 8 O at 2.07 to 2.40 Å. At a charge of −2, with three unpaired electrons and 94% of the atoms' spin on one V, it has 6 O at 2.08 to 2.21 Å, where Zr had 8 O at 2.07 to 2.40 Å (of which 2 O are now 2.85 Å away), and lies 0.3 Å off the site. At a charge of −3, with four unpaired electrons and 75% of the atoms' spin on one V, it has 6 O at 2.00 to 2.22 Å, where Zr had 8 O at 2.07 to 2.40 Å (of which 2 O are now 2.69 to 3.12 Å away), and lies 0.3 Å off the site.", "At a charge of 0 the defect can capture a hole from the valence-band top, which frees 2.85 eV. The atoms then move, by 2.1 amu^½ Å in mass-weighted distance, and give 1.08 eV to phonons, so the emission peaks at 1.78 eV. Of that relaxation, 0.41 eV is the correction for the cell's size, mostly for the ions' polarisation beyond it. The motion and its forces are only those within the cell. By the forces that set off that motion, the phonons' mean energy is 68 meV, and so the Huang–Rhys factor is 16. That makes the band 0.64 eV wide at half its height in the cold, and 0.69 eV at 300 K. The two states' parabolas cross 0.73 eV up, which is the classical barrier to capture without light. Any error in HSE06's gap passes into these energies. Stiff modes rule the phonons' mean energy, so the Huang–Rhys factor is a lower bound. This isn't the light of a transition within V's own d or f shells, which wasn't calculated. The hole is taken from its band's edge, though by this method it first traps itself in this crystal, by 0.48 eV, which would lower the zero-phonon line by as much. In our tests of an earlier version of this method in GaN, emission peaks were 0.15 to 0.9 eV too low, or 4 to 26% of its gap.", "Where V has a partly filled d or f shell, its levels are less sure, since r²SCAN misplaces such a shell. The spin isn't settled, since in the first supercell, with two unpaired electrons the charge of −3 lies only about 0.15 eV higher than with four.", "The energy at a charge of −3 turns on whether one of its orbitals shifts with a band edge from r²SCAN to HSE06, so neither that nor its levels are settled. Whether a charge more negative than −2 is stable isn't known, since that turns on an energy that this method can't give.", "These numbers aren't settled, and are only for information. With the Fermi level at the valence-band top, the formation energy came out at 14.38 eV at a charge of −3. Counted from the valence-band top, the runs put the level (−2/−3) at 5.54 eV.", "O₂ is taken as no richer than at 1000 K and 1 bar, and all else is at 0 K. With the Fermi level less than 2.10 eV above the valence-band top, or less than 1.88 eV below the conduction-band bottom, its energy is below zero, so it would form until it had pushed the Fermi level back.", "The charge 0 is stable by only 0.11 eV, which is within this method's error, so it may not be stable at all. HSE06 often makes so wide a gap too narrow, by a few tenths of an eV or, in the widest, by over 2 eV, so levels may lie further from one edge or both than is given, and one just inside the true gap may be missed. The edges' error also passes into the formation energies of charged states, and of those with a shallow or localised carrier.", "The chemical potentials rest on energies at 0 K in r²SCAN, by our DFT code, of the elements, the host and any competing phases, each relaxed within its symmetry and searched for lower magnetic states in small cells. Those phases were picked from lists of known and predicted crystals by earlier calculations and learned potentials' estimates, so one may have been missed. Unmeasured cells that seem to be only the host with a little of the guest weren't counted.", "The formation energy depends only on the difference between the two chemical potentials, and other pairs may give the same.", "The potentials depend on a compound of which our lists have no measured structure. If it isn't really so stable, the defect would usually cost less."], "on HSE06": ["Our DFT code then relaxed the perfect cell and six of the defect's structures in HSE06, on the same lattice. The perfect cell's atoms moved by up to 0.02 Å, which gained 0.02 eV, and the defect's structures were given the same moves beforehand. The valence-band top and the gap of 5.71 eV are HSE06's by our DFT code for the crystal's own cell, whose atoms were relaxed likewise, but on a k-mesh and with its symmetry kept. That hardly changed the gap.", "At each structure's end our DFT code searched for a lower electronic state, with the net spin free. The atoms were held in that search, so it can miss a state that is lower only once they have moved. For the states that count it found none more than 0.03 eV lower.", "With r²SCAN, VASP also relaxed the states that are stable or nearly so in a larger supercell, of 144 atoms whose images lie 12.7 Å apart, and corrected them likewise. That changed their energies by +0.23 eV at +1, +0.08 eV at 0, +0.03 eV at −1 and +0.13 eV at −2. One more state was run in that cell, but at a charge of −3, a carrier that was held in the first cell didn't stay localised there by our test, which can be too strict, so its energy is less sure. HSE06 wasn't run in that cell, and its energies at those charges are given the same changes. A still larger cell might move a level by up to as much again, either way. Any other charge takes the change of the nearest one that was repeated.", "As the Fermi level rises through the gap, the defect's charge goes from +1 to 0, then −1, then −2, then −3. (+1/0) lies 2.54 eV above the valence-band top and 3.17 eV below the conduction-band bottom. (0/−1) lies 2.81 eV above the valence-band top and 2.90 eV below the conduction-band bottom. (−1/−2) lies 4.91 eV above the valence-band top and 0.80 eV below the conduction-band bottom. (−2/−3) lies 5.53 eV above the valence-band top and 0.18 eV below the conduction-band bottom.", "Counting from the valence-band top, the study from r²SCAN's energies, in the same gap, has (+1/0) at 2.85 eV; (0/−1) at 3.08 eV; (−1/−2) at 5.01 eV; (−2/−3) at 5.54 eV. Not all of that study's levels are settled.", "At a charge of +1, it has 4 O at 1.73 Å, where Zr had 8 O at 2.07 to 2.41 Å (of which 4 O are now 2.71 Å away). At a charge of 0, with one unpaired electron and 92% of the atoms' spin on one V, it has 6 O at 1.83 to 2.60 Å, where Zr had 8 O at 2.07 to 2.41 Å (of which 2 O are now 2.68 Å away). At a charge of −1, with two unpaired electrons and 91% of the atoms' spin on one V, it has 8 O at 1.98 to 2.56 Å, where Zr had 8 O at 2.07 to 2.41 Å. At a charge of −2, with three unpaired electrons and 88% of the atoms' spin on one V, it has 6 O at 2.10 to 2.23 Å, where Zr had 8 O at 2.07 to 2.41 Å (of which 2 O are now 2.85 Å away), and lies 0.3 Å off the site. At a charge of −3, with four unpaired electrons and 67% of the atoms' spin on one V, it has 6 O at 2.03 to 2.24 Å, where Zr had 8 O at 2.07 to 2.41 Å (of which 2 O are now 2.73 to 3.08 Å away), and lies 0.3 Å off the site.", "The defect's own relaxation in HSE06 gained 0.04 eV at +1, 0.01 eV at 0, 0.01 eV at −1, 0.03 eV at −2 and 0.06 eV at −3.", "At a charge of 0 the defect can capture an electron from the conduction-band bottom, which frees 2.90 eV. The atoms then move, by 2.6 amu^½ Å in mass-weighted distance, and give 1.42 eV to phonons, so the emission peaks at 1.48 eV. Of that relaxation, 0.44 eV is the correction for the cell's size, mostly for the ions' polarisation beyond it. The motion and its forces are only those within the cell. By the forces that set off that motion, the phonons' mean energy is 72 meV, and so the Huang–Rhys factor is 20. That makes the band 0.75 eV wide at half its height in the cold, and 0.80 eV at 300 K. The two states' parabolas cross 0.39 eV up, which is the classical barrier to capture without light. Any error in HSE06's gap passes into these energies. Stiff modes rule the phonons' mean energy, so the Huang–Rhys factor is a lower bound. This isn't the light of a transition within V's own d or f shells, which wasn't calculated. This hybrid's light, as it's calculated here, wasn't checked against measurement.", "Where V has a partly filled d or f shell, its levels are less sure, since its starting structures and spins come from semilocal functionals, and a hybrid too can misplace such a shell. That near the conduction-band bottom, and at so high a charge, (−2/−3) may not lie in the gap at all, given the error of the correction for the cell's size.", "HSE06 often makes so wide a gap too narrow, by a few tenths of an eV or, in the widest, by over 2 eV, so levels may lie further from one edge or both than is given, and one just inside the true gap may be missed."], "on DD-RSH-CAM": ["Our DFT code then relaxed the perfect cell and six of the defect's structures in DD-RSH-CAM, on the same lattice. The perfect cell's atoms moved by up to 0.03 Å, which gained 0.08 eV, and the defect's structures were given the same moves beforehand. The valence-band top and the gap of 6.64 eV are DD-RSH-CAM's by our DFT code for the crystal's own cell, whose atoms were relaxed likewise, but on a k-mesh and with its symmetry kept. That widened the gap by 0.03 eV. DD-RSH-CAM's share of exact exchange falls from 100% at short range to 20% at long range, which is the inverse of the crystal's electronic permittivity, and is half way between at 0.3 Å. Where a band edge is made of d levels whose shell isn't full, DD-RSH-CAM's gap can be far too wide: by 1 to 3 eV in the monoxides from MnO to NiO (Liu et al., 2020, J. Phys.: Condens. Matter 32, 015502). In our tests it is 0.7 eV too wide in TiO₂, whose shell is empty, and in LiCoO₂, whose cobalt has no moment, it is 6.5 eV where HSE06 gives 4.2.", "At each structure's end our DFT code searched for a lower electronic state, with the net spin free. The atoms were held in that search, so it can miss a state that is lower only once they have moved. For the states that count it found none more than 0.03 eV lower.", "With r²SCAN, VASP also relaxed the states that are stable or nearly so in a larger supercell, of 144 atoms whose images lie 12.7 Å apart, and corrected them likewise. That changed their energies by +0.23 eV at +1, +0.08 eV at 0, +0.03 eV at −1 and +0.13 eV at −2. One more state was run in that cell, but at a charge of −3, a carrier that was held in the first cell didn't stay localised there by our test, which can be too strict, so its energy is less sure. DD-RSH-CAM wasn't run in that cell, and its energies at those charges are given the same changes. A still larger cell might move a level by up to as much again, either way. Any other charge takes the change of the nearest one that was repeated.", "As the Fermi level rises through the gap, the defect's charge goes from +1 to 0, then −1, then −2, then −3. (+1/0) lies 2.63 eV above the valence-band top and 4.01 eV below the conduction-band bottom. (0/−1) lies 2.92 eV above the valence-band top and 3.72 eV below the conduction-band bottom. (−1/−2) lies 5.37 eV above the valence-band top and 1.27 eV below the conduction-band bottom. (−2/−3) lies 6.17 eV above the valence-band top and 0.47 eV below the conduction-band bottom.", "Counting from the valence-band top, the study from r²SCAN's energies, in HSE06's gap of 5.7 eV, has (+1/0) at 2.85 eV; (0/−1) at 3.08 eV; (−1/−2) at 5.01 eV; (−2/−3) at 5.54 eV. That puts (+1/0) 2.85 eV, (0/−1) 2.63 eV, (−1/−2) 0.70 eV and (−2/−3) 0.17 eV below HSE06's conduction-band bottom. Not all of that study's levels are settled.", "At a charge of +1, it has 4 O at 1.72 Å, where Zr had 8 O at 2.06 to 2.42 Å (of which 4 O are now 2.74 Å away). At a charge of 0, with one unpaired electron and 94% of the atoms' spin on one V, it has 5 O at 1.81 to 2.62 Å, where Zr had 8 O at 2.06 to 2.42 Å (of which 3 O are now 2.62 to 2.70 Å away). At a charge of −1, with two unpaired electrons and 92% of the atoms' spin on one V, it has 8 O at 1.98 to 2.57 Å, where Zr had 8 O at 2.06 to 2.42 Å. At a charge of −2, with three unpaired electrons and 90% of the atoms' spin on one V, it has 6 O at 2.11 to 2.23 Å, where Zr had 8 O at 2.06 to 2.42 Å (of which 2 O are now 2.83 Å away), and lies 0.3 Å off the site. At a charge of −3, with four unpaired electrons and 68% of the atoms' spin on one V, it has 6 O at 2.04 to 2.25 Å, where Zr had 8 O at 2.06 to 2.42 Å (of which 2 O are now 2.73 to 3.05 Å away), and lies 0.3 Å off the site.", "The defect's own relaxation in DD-RSH-CAM gained 0.09 eV at +1, 0.02 eV at 0, 0.02 eV at −1, 0.07 eV at −2 and 0.15 eV at −3.", "At a charge of 0 the defect can capture an electron from the conduction-band bottom, which frees 3.72 eV. The atoms then move, by 2.8 amu^½ Å in mass-weighted distance, and give 1.64 eV to phonons, so the emission peaks at 2.08 eV. Of that relaxation, 0.44 eV is the correction for the cell's size, mostly for the ions' polarisation beyond it. The motion and its forces are only those within the cell. By the forces that set off that motion, the phonons' mean energy is 76 meV, and so the Huang–Rhys factor is 22. That makes the band 0.83 eV wide at half its height in the cold, and 0.88 eV at 300 K. The two states' parabolas cross 0.66 eV up, which is the classical barrier to capture without light. Any error in DD-RSH-CAM's gap passes into these energies. Stiff modes rule the phonons' mean energy, so the Huang–Rhys factor is a lower bound. This isn't the light of a transition within V's own d or f shells, which wasn't calculated. This hybrid's light, as it's calculated here, wasn't checked against measurement.", "Where V has a partly filled d or f shell, its levels are less sure, since its starting structures and spins come from semilocal functionals, and a hybrid too can misplace such a shell."]}, "run_times": ["HSE06 single point, with a search for lower states, in our DFT code, 2 runs (60 atoms): 186 to 220 s each on 8 vCPUs (AMD EPYC).", "HSE06 relaxation, with a search for lower states, in our DFT code, 7 runs (60 atoms): 112 to 1,435 s each on 8 vCPUs (AMD EPYC, Intel Xeon).", "HSE06 band edges of the host in our DFT code (6 atoms): 7 s on 16 vCPUs (AMD EPYC).", "HSE06 relaxation of the host's own cell in our DFT code (6 atoms): 18 s on 8 vCPUs (AMD EPYC).", "HSE06 band edges of the host in our DFT code (6 atoms): 16 s on 8 vCPUs (AMD EPYC).", "DD-RSH-CAM single point, with a search for lower states, in our DFT code, 2 runs (60 atoms): 276 to 410 s each on 8 vCPUs (AMD EPYC, Intel Xeon).", "DD-RSH-CAM relaxation, with a search for lower states, in our DFT code, 7 runs (60 atoms): 160 to 2,412 s each on 8 vCPUs (AMD EPYC, Intel Xeon).", "DD-RSH-CAM band edges of the host in our DFT code (6 atoms): 8 s on 16 vCPUs (AMD EPYC).", "DD-RSH-CAM relaxation of the host's own cell in our DFT code (6 atoms): 31 s on 8 vCPUs (Intel Xeon).", "DD-RSH-CAM band edges of the host in our DFT code (6 atoms): 13 s on 8 vCPUs (AMD EPYC).", "HSE06 single point of a reference in our DFT code, 2 runs (1 to 2 atoms): 21 to 41 s each on 8 vCPUs (AMD EPYC).", "r²SCAN single point, with a search for lower states, in our DFT code, 6 runs (60 atoms): 40 to 200 s each on 8 vCPUs (Intel Xeon).", "r²SCAN single point of a reference in our DFT code, 2 runs (1 to 2 atoms): 3 to 8 s each on 8 vCPUs (AMD EPYC).", "G₀W₀ of the host in our DFT code (6 atoms): 6 s on 16 vCPUs (AMD EPYC).", "G₀W₀ of a doped supercell in our DFT code (60 atoms): 177 s on 16 vCPUs (Intel Xeon)."]}